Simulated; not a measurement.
{"material": "amorphous Hf₄₇Ta₃₇W₁₆ oxide", "family": "optical oxide films and glasses", "design": {"base": "Hf", "second": "Ta", "second_percent": 37, "third": "W", "third_percent": 16, "fourth": null, "fourth_percent": 0}, "nominal_atomic_percent": {"Hf": 14.05, "O": 70.1, "Ta": 11.06, "W": 4.78}, "method": "One cell of this glass, which learned potentials quenched from the melt and DFT then relaxed. One cell's values scatter about the glass's. Springs kept the hot anions from pairing. So fast a quench leaves more disorder than a real glass has, and the composition may really crystallise or unmix. VASP then calculated the cells in r²SCAN+rVV10 at one k-point, without spin. A cell counts as relaxed if no force is over 0.15 eV/Å. A learned potential proposes how the ions follow a strain or a field, and directions in which it slides are pinned. That can leave one cell's modulus a fifth too high. The moduli are Voigt's averages, an upper bound. Neighbours are counted within 1.32 times the cation's usual distance to its three nearest anions, and their means are over the cations. The mean bond length averages each kind of bond's median. The formation energy is from the elements' crystals and molecules, whose runs had their own cutoff and k-meshes, with no correction. The electrons' responses are plain r²SCAN's. The spectrum is of independent electrons on a finer mesh, with the empty bands raised by HSE06's shift. Tauc's line is fitted where α is 30,000 to 200,000 per cm, and no gap is given where it ends well below the cells' lowest transitions. The index is at 633 nm, from ε∞ in a finite field, with that spectrum's dispersion.", "check_against_measurements": {"summary": "Against measurements on dense films and bulk glasses of oxides and oxynitrides, this method's mean error, and its root-mean-square error in a change, were: density 1% low and 5% (45 cases); Young's modulus 18% low and 21% (29 cases); index 1% high and 3% (34 cases); dielectric constant κ 3% low and 37% (76 cases); Tauc gap 13% low and 23% (31 cases, and 1 with no value). Over amorphous materials of all sorts, they were 1% high and 2% for 50 bond lengths, and 1% high and 13% for 53 coordination numbers. No formation energy or thermal conductivity was compared.", "properties": {"density": {"bar": "met", "least_change_taken_as_resolved": "12%"}, "Young's modulus": {"bar": "missed, with an error in a change of 21% (23% among films), against a bar of 11% and 64% for predicting no change", "least_change_taken_as_resolved": "26%"}, "refractive index": {"bar": "missed, with an error in a change of 4.1% among films, against a bar of 3.5% and 19% for predicting no change", "least_change_taken_as_resolved": "7%"}, "dielectric constant κ": {"bar": "missed, with an error in a change of 37% (45% among films), against a bar of 15% and 90% for predicting no change", "least_change_taken_as_resolved": "57%"}, "Tauc gap": {"bar": "missed, with an error in a change of 23%, against a bar of 9% and 39% for predicting no change", "least_change_taken_as_resolved": "26%"}, "mean bond length": {"bar": "missed, with an error in a change of 2.7% among films, against a bar of 2% and 22% for predicting no change", "least_change_taken_as_resolved": "4%"}, "mean coordination number": {"bar": "missed, with an error in a change of 13% (15% among films), against a bar of 10% and 69% for predicting no change", "least_change_taken_as_resolved": "17%"}}}, "atoms_in_the_cell": {"Hf": 14, "O": 68, "Ta": 10, "W": 5}, "density_g_per_cm3": 7.986, "youngs_modulus_gpa": 98.261, "mean_coordination": 6.103, "mean_bond_length_angstrom": 2.028, "formation_energy_ev_per_atom": -3.155, "static_dielectric_constant": 19.177, "refractive_index": 2.085, "tauc_gap_ev": 3.825, "bulk_modulus_gpa": 85.308, "shear_modulus_gpa": 37.561, "electronic_dielectric_constant": 4.17, "hse06_gap_between_levels_at_gamma_ev": 4.018, "failures": [], "structure_from_the_learned_potential": {"cubic_cell_side_angstrom": 11.019, "positions_angstrom": {"Hf": [[1.514, 6.637, 4.759], [0.3, 3.672, 0.265], [9.692, 3.68, 6.337], [2.499, 10.969, 5.128], [9.682, 4.89, 3.0], [9.761, 6.446, 10.514], [5.786, 9.15, 7.014], [3.486, 3.191, 5.393], [10.488, 8.325, 6.934], [2.566, 8.842, 7.571], [7.44, 1.81, 2.931], [6.454, 4.839, 3.151], [0.836, 5.773, 8.027], [6.417, 4.38, 6.21]], "O": [[4.592, 4.205, 0.042], [1.238, 2.564, 9.813], [9.135, 0.967, 3.575], [3.431, 7.161, 4.362], [6.343, 0.524, 3.953], [10.936, 0.917, 8.145], [3.905, 1.348, 0.624], [4.934, 10.498, 8.362], [7.668, 1.245, 0.96], [6.125, 6.872, 3.574], [8.627, 9.027, 4.01], [9.714, 6.673, 8.406], [4.773, 6.958, 10.669], [1.817, 1.999, 4.742], [0.025, 6.35, 6.156], [5.818, 5.543, 8.572], [0.75, 5.358, 3.146], [0.767, 10.725, 4.225], [9.89, 5.095, 0.958], [2.077, 3.678, 1.304], [2.503, 2.518, 7.299], [7.769, 6.284, 9.972], [2.989, 8.819, 9.701], [9.899, 10.175, 5.946], [0.311, 5.286, 9.971], [7.133, 3.693, 10.28], [1.284, 8.626, 5.914], [3.305, 3.09, 3.241], [10.903, 3.012, 2.191], [10.482, 9.981, 2.066], [5.933, 1.39, 10.002], [5.128, 4.295, 4.596], [7.821, 5.187, 4.703], [2.282, 9.623, 1.104], [6.203, 8.816, 5.022], [2.189, 7.141, 0.781], [0.912, 7.865, 8.34], [2.096, 4.587, 4.996], [9.618, 9.557, 8.337], [8.94, 6.712, 3.181], [3.923, 9.367, 6.051], [3.552, 10.063, 3.687], [4.487, 8.282, 1.981], [2.817, 5.433, 9.1], [4.42, 7.765, 7.927], [0.856, 7.9, 3.272], [2.554, 6.489, 6.838], [9.625, 2.625, 10.649], [2.82, 0.581, 9.509], [8.107, 3.713, 2.571], [7.168, 2.701, 4.885], [4.281, 4.526, 6.847], [5.685, 3.027, 2.254], [7.027, 8.292, 8.325], [6.431, 6.513, 6.386], [8.171, 4.678, 7.3], [7.142, 10.845, 6.739], [8.648, 7.542, 6.298], [5.984, 2.592, 7.052], [6.625, 5.666, 1.324], [10.482, 3.729, 4.54], [10.598, 7.973, 0.298], [0.142, 3.97, 7.527], [8.254, 1.0, 9.032], [9.147, 1.829, 6.521], [4.978, 9.905, 0.045], [4.282, 1.222, 5.513], [2.076, 10.838, 7.224]], "Ta": [[0.739, 8.681, 1.616], [9.183, 0.148, 7.488], [1.318, 3.479, 3.402], [5.99, 5.474, 10.665], [3.967, 2.992, 1.37], [6.214, 1.226, 5.738], [4.57, 8.499, 3.88], [7.737, 7.385, 4.535], [9.975, 10.395, 3.88], [7.74, 6.619, 7.928]], "W": [[1.628, 1.471, 8.418], [4.617, 0.227, 10.006], [4.023, 5.95, 7.94], [7.926, 2.104, 10.429], [3.495, 8.244, 0.342]]}}, "structure_relaxed_by_dft": {"cubic_cell_side_angstrom": 10.951, "positions_angstrom": {"Hf": [[1.543, 6.573, 4.698], [0.34, 3.597, 0.276], [9.512, 3.824, 6.279], [2.477, 10.796, 5.027], [9.705, 4.798, 2.966], [9.662, 6.353, 10.522], [5.847, 8.991, 6.917], [3.535, 3.154, 5.498], [10.489, 8.44, 6.746], [2.624, 8.819, 7.523], [7.34, 1.773, 2.906], [6.469, 4.803, 3.227], [0.762, 5.851, 8.026], [6.239, 4.517, 6.355]], "O": [[4.572, 3.986, 10.915], [1.22, 2.493, 9.76], [9.056, 0.945, 3.5], [3.435, 7.108, 4.317], [6.22, 0.455, 3.895], [10.886, 0.985, 7.96], [3.986, 1.192, 0.707], [4.885, 10.367, 8.253], [7.581, 1.122, 0.967], [6.08, 6.81, 3.638], [8.791, 8.846, 3.998], [9.673, 6.657, 8.441], [4.583, 6.69, 10.333], [1.78, 1.983, 4.798], [0.037, 6.464, 6.069], [5.816, 5.448, 8.461], [0.807, 5.336, 3.131], [0.839, 10.715, 3.926], [9.812, 4.964, 0.964], [2.12, 3.584, 1.312], [2.522, 2.588, 7.314], [7.677, 6.254, 9.995], [2.94, 8.69, 9.62], [9.938, 10.298, 5.795], [0.253, 5.209, 9.934], [7.139, 3.636, 10.238], [1.397, 8.774, 5.763], [3.342, 3.018, 3.293], [10.883, 2.978, 2.228], [10.389, 9.948, 1.869], [5.917, 1.335, 9.875], [5.103, 4.365, 4.646], [7.76, 5.14, 4.91], [2.354, 9.528, 1.066], [6.292, 8.837, 4.893], [2.173, 7.047, 0.844], [0.856, 8.012, 8.208], [2.129, 4.564, 5.011], [9.527, 9.556, 8.163], [8.677, 6.49, 3.104], [4.009, 9.262, 5.935], [3.557, 9.95, 3.552], [4.537, 8.098, 1.905], [2.6, 5.355, 9.1], [4.456, 7.762, 7.909], [0.76, 7.88, 3.261], [2.518, 6.624, 6.949], [9.586, 2.514, 10.668], [2.83, 0.553, 9.488], [8.088, 3.657, 2.644], [7.063, 2.633, 4.844], [4.145, 4.736, 6.86], [5.685, 3.021, 2.282], [7.011, 8.329, 8.421], [6.397, 6.73, 6.392], [8.024, 4.721, 7.401], [7.11, 10.809, 6.665], [8.628, 7.569, 6.326], [5.488, 2.665, 6.802], [6.368, 5.598, 1.36], [10.446, 3.727, 4.554], [10.569, 7.87, 0.297], [0.064, 4.096, 7.44], [8.238, 0.92, 8.994], [8.949, 1.995, 6.554], [4.993, 9.696, 10.925], [4.166, 1.131, 5.363], [2.155, 10.83, 7.167]], "Ta": [[0.759, 8.632, 1.584], [9.115, 0.233, 7.344], [1.385, 3.409, 3.464], [5.957, 5.282, 10.588], [3.967, 2.867, 1.397], [6.095, 1.191, 5.637], [4.607, 8.425, 3.839], [7.711, 7.328, 4.569], [9.977, 10.337, 3.719], [7.738, 6.678, 7.981]], "W": [[1.649, 1.447, 8.337], [4.611, 0.142, 9.918], [3.939, 6.003, 8.136], [7.895, 2.002, 10.389], [3.492, 8.124, 0.33]]}}, "run_times": ["melt and quench on the learned potential PET-MAD-S 1.6 (with VASP's single points, to correct its pressure), 6 runs (97 to 104 atoms): 8,355 to 15,419 s each on 4 vCPUs (AMD EPYC).", "r²SCAN+rVV10 relaxation in VASP, 6 runs (97 to 104 atoms): 431 to 1,634 s each on 16 vCPUs (AMD EPYC, Intel Xeon).", "r²SCAN response to a field in VASP, 4 runs (97 to 104 atoms): 2,169 to 3,752 s each on 16 vCPUs (AMD EPYC, Intel Xeon).", "r²SCAN response to a field in VASP (again, by damped steps, as the Born charges had missed their sum rule) (97 atoms): 3,104 s on 16 vCPUs (AMD EPYC).", "r²SCAN+rVV10 force constants in VASP, 4 runs (97 to 104 atoms): 596 to 820 s each on 16 vCPUs (AMD EPYC, Intel Xeon).", "r²SCAN+rVV10 elastic constants in VASP, 5 runs (97 to 104 atoms): 1,424 to 1,932 s each on 16 vCPUs (AMD EPYC, Intel Xeon).", "HSE06 levels in VASP, 4 runs (97 to 104 atoms): 266 to 383 s each on 16 vCPUs (AMD EPYC, Intel Xeon).", "r²SCAN optical spectrum in VASP, 4 runs (97 to 104 atoms): 764 to 1,155 s each on 16 vCPUs (AMD EPYC, Intel Xeon).", "r²SCAN+rVV10 elastic constants in VASP, with no result: 976 s on 16 vCPUs (Intel Xeon)."]}